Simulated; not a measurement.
{"formula": "Ti6ON5", "space_group": "C2/m", "property": "plasma frequency and Fermi velocity", "method": {"name": "r²SCAN", "program": "The DFT code and BoltzTraP2 26.3.1", "known_error": "In our tests on 28 metals, its plasma frequencies missed the measured ones by 13% in the median and were mostly too high, most of all in the magnets Fe and FeSn, at 1.7 and 2.6 times the measured."}, "notes": ["BoltzTraP2 interpolated the bands from 3757 irreducible k-points. The sums over the Fermi surface are at 300 K, without spin–orbit coupling. The plasma frequency is Drude's, unscreened. All electrons are taken to have one mean free path λ, which isn't calculated. Correlations that make electrons heavier are left out."], "values": {"plasma_frequency_eV": 4.81, "rms_fermi_velocity_1e5_m_per_s": 4.12, "resistivity_times_mean_free_path_1e-16_ohm_m2": 9.55, "lowest_plasma_frequency_eV": 3.98, "highest_plasma_frequency_eV": 5.24, "resistivity_times_mean_free_path_along_best_axis_1e-16_ohm_m2": 8.36, "resistivity_times_mean_free_path_along_worst_axis_1e-16_ohm_m2": 12.8}, "structure": {"cell": {"a": 5.196, "b": 9.009, "c": 5.193, "beta": 109.44}, "sites": [["Ti", "4i", 0.2597, 0, 0.7338], ["Ti", "8j", 0.2391, 0.3261, 0.743], ["O", "2a", 0, 0, 0], ["N", "2d", 0, 0.5, 0.5], ["N", "4g", 0, 0.3343, 0], ["N", "4h", 0, 0.1641, 0.5]], "relaxed_in": "r²SCAN", "starting_structure": "a calculated one from the Alexandria database"}, "ground_state": {"method": "r²SCAN", "program": "dft", "energy_above_hull_meV_per_atom": 3, "magnetic_order": "none"}, "notes_on_the_results": {"notes": ["The plasma frequency is 5.24 eV along b, 5.09 at 3° from a and 3.98 at 3° from the normal to the ab plane, with a root mean square of 4.81.", "The resistivity times λ is 8.36 × 10⁻¹⁶ Ω m² along b, 8.60 at 3° from a and 12.8 at 3° from the normal to the ab plane, with a harmonic mean of 9.55."]}, "run_times": {"this_property": ["r²SCAN single point with band energies, 9 runs (12 atoms, 448 k-points): from 8 s (bands at 320 k-points) to 21 s (bands at 1,252 k-points) on 16 vCPUs (AMD EPYC), summing to 2.0 min.", "BoltzTraP2, band interpolation and Boltzmann transport, 3 runs (12 atoms, 7 bands): from 7 s (183 irreducible k-points) to 11 s (1,327 irreducible k-points) on 4 vCPUs (Intel Xeon), summing to 25 s.", "BoltzTraP2, band interpolation and Boltzmann transport (12 atoms, 7 bands, 3,757 irreducible k-points): 35 s on 32 vCPUs (Intel Xeon).", "Together these used 52 vCPU-minutes."]}}